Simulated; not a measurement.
{"formula": "CsVO3", "space_group": "Pbcm", "property": "relaxed structure and ground state", "method": {"name": "PBE+D3", "program": "dft", "in_general": "The crystal is relaxed with density functional theory in a plane-wave PAW code, using PBE+D3, with spin. That is PBE, a GGA functional, with the D3(BJ) correction for dispersion forces. DFT starts from a learned potential's guess (PET-MAD or PET-OMat) where that lies near the starting structure, and from the starting structure too where the guess goes far. A few collinear magnetic orders are tried wherever a moment survives, and the relaxation keeps the starting symmetry unless such an order lowers it. All this is at 0 K, for perfectly ordered crystals, without zero-point energy, spin–orbit coupling or a Hubbard U."}, "values": {"volume_Å3_per_atom": 19.5, "density_g_per_cm3": 3.95, "formation_energy_eV_per_atom": -2.371, "band_gap_eV": 3.09, "least_direct_gap_eV": 3.11, "magnetic_order": "none"}, "structure": {"cell": {"a": 5.492, "b": 12.226, "c": 5.81}, "sites": [["Cs", "4d", 0.0828, 0.0988, 0.25], ["V", "4d", 0.4515, 0.8287, 0.25], ["O", "4c", 0.4558, 0.25, 0], ["O", "4d", 0.1532, 0.8475, 0.25], ["O", "4d", 0.4089, 0.4477, 0.25]], "relaxed_in": "PBE+D3", "starting_structure": "a measured one from the Crystallography Open Database", "before_relaxation": {"space_group": "Pbcm", "cell": {"a": 5.393, "b": 12.249, "c": 5.786}, "sites": [["Cs", "4d", 0.0817, 0.099, 0.25], ["V", "4d", 0.4511, 0.8277, 0.25], ["O", "4c", 0.4545, 0.25, 0], ["O", "4d", 0.1512, 0.8459, 0.25], ["O", "4d", 0.4099, 0.4467, 0.25]]}}, "measured": ["Measured at an unlisted temperature: a = 5.393 Å, b = 12.249 Å and c = 5.786 Å (Hawthorne and Calvo, Journal of Solid State Chemistry 22, 157, 1977; COD 1527493). The relaxed volume is 2.1% larger. In the measured cell, the relaxed fractional coordinates put every atom within 0.03 Å of its measured place."], "notes_on_the_results": {"notes": ["Relaxed CsVO₃: space group Pbcm, 20 atoms in the primitive cell, 19.50 Å³ per atom, 3.95 g/cm³", "Neighbours: Cs has 10 O at 3.10 to 3.46 Å. V has 4 O (1 at 1.64, 1 at 1.65 and 2 at 1.81 Å) [VO₄ tetrahedron, uneven bonds]. O1 has 2 V at 1.81 Å (147° apart) and 2 Cs at 3.12 Å. O2 has 1 V at 1.65 Å and 4 Cs (1 at 3.10, 2 at 3.25 and 1 at 3.31 Å). O3 has 1 V at 1.64 Å and 4 Cs (1 at 3.27, 1 at 3.35 and 2 at 3.46 Å). The shortest V–V distance is 3.48 Å, Cs–V 3.80 Å and Cs–Cs 3.89 Å.", "Formation energy: −2.371 eV per atom, from bcc Cs (space group Im-3m), bcc V (space group Im-3m) and O₂ molecules.", "Magnetism: no moments survive from a start with parallel spins.", "Band gap (PBE+D3): 3.09 eV, indirect, from a point near k = (0.5, 0, 0.33) to the zone-boundary point k = (0.5, 0, 0). The least direct gap is 3.11 eV, at the zone-boundary point k = (0.5, 0, 0). Here k is in the reciprocal axes of the conventional cell."]}, "run_times": {"this_calculation": ["PBE+D3 single point, 2 runs (20 atoms): 17 s (24 k-points, spin-polarised) and 17 s (100 k-points) on 4 vCPUs (AMD EPYC).", "PBE+D3 relaxation (20 atoms, 24 k-points, 7 steps): 19 s on 4 vCPUs (AMD EPYC).", "PBE+D3 single point with band energies (20 atoms, 24 k-points, bands at 58 k-points): 7 s on 16 vCPUs (AMD EPYC).", "PBE+D3 single point with band energies, 2 runs (20 atoms, 24 k-points): 10 s (bands at 11 k-points) and 18 s (bands at 6 k-points) on 4 vCPUs (AMD EPYC).", "s-dftd3, D3 dispersion energies at several volumes (20 atoms): 2 s on 4 vCPUs (AMD EPYC).", "Together these used 7.4 vCPU-minutes."]}}